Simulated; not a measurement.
{"formula": "Sr5ZrTi4O15", "space_group": "R-3m", "property": "phonon spectrum", "method": {"name": "harmonic phonons by finite displacements in r²SCAN", "program": "Our DFT code for the forces and phonopy 4.13 for the interpolation, with our own scripts for the force constants and sums", "known_error": "In our tests of r²SCAN, 11 of 136 crystals with a measured structure had an imaginary mode, and in 7 crystals whose lowest mode was at 20i to 73i cm⁻¹, VASP's lay within 9 cm⁻¹ of it."}, "notes": ["The force constants are from frozen waves at 4 distinct wavevectors, on a superlattice that is at least 11 Å across.", "The LO–TO splitting is from Born charges and ε∞ found by perturbation theory in our DFT code with r²SCAN.", "The zone's boundary is listed only where a wave doubles the cell.", "The dispersion's lines are in the reciprocal axes of the conventional cell, and run from Γ up to the wave that doubles the primitive cell. A point with * is interpolated, which is least sure for the lowest branches, and can make a real mode imaginary. At ζ = 0 the longitudinal modes have their shift for that direction.", "A negative frequency is an imaginary one.", "Wavevectors q are in the reciprocal axes of the conventional cell.", "The remaining notes are on the crystal's structure and ground state.", "The gap in r²SCAN is typically 20 to 30% too narrow, by our tests."], "caution": "Some of these results are doubtful; see the notes after them.", "structure": {"cell": {"a": 5.588, "c": 34.314}, "sites": [["Sr", "3a", 0, 0, 0], ["Sr", "6c", 0, 0, 0.2027], ["Sr", "6c", 0, 0, 0.3979], ["Zr", "3b", 0, 0, 0.5], ["Ti", "6c", 0, 0, 0.0983], ["Ti", "6c", 0, 0, 0.3004], ["O", "9e", 0.5, 0, 0], ["O", "18h", 0.1617, 0.8383, 0.1312], ["O", "18h", 0.1658, 0.8342, 0.7321]], "relaxed_in": "r²SCAN", "starting_structure": "a calculated one from the Materials Project"}, "values": {"has_imaginary_modes": true, "most_imaginary_frequency_cm-1": -107, "most_imaginary_at": "q = (0, 0, 3/2)", "highest_frequency_cm-1": 870, "optical_frequencies_at_gamma_cm-1": [-82, -74, -74, -50, -50, -28, 34, 54, 54, 88, 88, 91, 91, 101, 117, 120, 120, 120, 122, 122, 126, 137, 137, 154, 154, 163, 164, 164, 164, 196, 228, 228, 238, 238, 248, 254, 254, 263, 263, 321, 321, 333, 333, 371, 371, 375, 383, 395, 395, 425, 425, 430, 430, 443, 450, 474, 476, 476, 478, 503, 503, 520, 520, 534, 561, 561, 579, 579, 787, 800, 830, 870], "frequencies_at_zone_boundary_cm-1": {"q = (0, 0, 3/2)": [-107, -107, -107, 41, 41, 56, 56, 87, 87, 88, 98, 98, 102, 104, 108, 108, 109, 110, 111, 111, 124, 124, 129, 129, 136, 136, 138, 138, 148, 173, 177, 177, 204, 204, 206, 236, 253, 253, 264, 264, 310, 310, 316, 328, 338, 338, 384, 384, 392, 392, 400, 419, 419, 428, 433, 433, 445, 467, 475, 476, 476, 476, 503, 503, 520, 520, 561, 561, 578, 578, 757, 783, 809, 837, 870], "q = (0, 1/2, 1)": [-80, 75, 83, 94, 95, 98, 98, 101, 101, 102, 102, 104, 105, 109, 111, 113, 116, 121, 138, 145, 150, 152, 157, 162, 165, 174, 183, 193, 197, 214, 219, 221, 234, 241, 251, 255, 257, 270, 277, 291, 294, 310, 313, 323, 326, 331, 332, 340, 341, 368, 369, 375, 386, 444, 457, 459, 464, 480, 481, 489, 495, 497, 498, 504, 518, 521, 534, 551, 560, 585, 761, 784, 802, 816, 843], "q = (1/2, 0, 1/2)": [-51, 69, 81, 87, 93, 98, 99, 100, 101, 101, 102, 102, 104, 106, 108, 109, 112, 126, 147, 149, 153, 156, 160, 162, 168, 169, 175, 176, 182, 212, 213, 221, 224, 246, 248, 260, 262, 265, 270, 284, 289, 311, 319, 324, 329, 331, 336, 345, 351, 357, 359, 411, 412, 414, 453, 458, 463, 481, 483, 487, 489, 496, 499, 504, 508, 530, 538, 551, 561, 585, 756, 787, 809, 815, 841]}, "dispersion_cm-1": {"(ζ, 0, 0)": {"ζ = 0": [-82, -74, -74, -50, -28, 0, 0, 0, 34, 53, 54, 88, 88, 89, 91, 101, 117, 120, 120, 120, 122, 122, 126, 137, 137, 154, 154, 158, 163, 164, 164, 196, 228, 228, 238, 238, 248, 253, 254, 263, 263, 321, 321, 333, 333, 367, 371, 375, 383, 395, 395, 425, 425, 430, 430, 443, 450, 453, 474, 476, 476, 478, 503, 503, 520, 533, 534, 561, 579, 579, 774, 787, 800, 830, 870], "ζ = 3/4*": [-90, 60, 63, 75, 75, 78, 79, 89, 96, 101, 102, 105, 106, 113, 113, 115, 117, 122, 122, 124, 126, 136, 140, 149, 155, 159, 162, 178, 180, 193, 202, 205, 213, 218, 226, 231, 239, 268, 273, 284, 287, 292, 292, 302, 317, 328, 373, 376, 380, 385, 391, 400, 403, 425, 451, 452, 467, 471, 479, 483, 486, 495, 501, 502, 514, 521, 538, 556, 569, 582, 772, 780, 798, 824, 860], "ζ = 7/8*": [-104, -75, -73, 39, 46, 66, 68, 89, 91, 91, 92, 100, 100, 104, 109, 109, 112, 115, 116, 122, 123, 125, 128, 134, 143, 145, 159, 166, 168, 170, 176, 187, 203, 212, 231, 231, 246, 248, 252, 270, 287, 306, 306, 323, 330, 361, 373, 379, 386, 394, 396, 408, 411, 430, 441, 443, 456, 465, 473, 478, 481, 485, 501, 502, 518, 522, 548, 559, 576, 580, 766, 782, 805, 832, 868], "ζ = 3/2": [-80, 75, 83, 94, 95, 98, 98, 101, 101, 102, 102, 104, 105, 109, 111, 113, 116, 121, 138, 145, 150, 152, 157, 162, 165, 174, 183, 193, 197, 214, 219, 221, 234, 241, 251, 255, 257, 270, 277, 291, 294, 310, 313, 323, 326, 331, 332, 340, 341, 368, 369, 375, 386, 444, 457, 459, 464, 480, 481, 489, 495, 497, 498, 504, 518, 521, 534, 551, 560, 585, 761, 784, 802, 816, 843]}, "(ζ, ζ, 0)": {"ζ = 0": [-82, -74, -74, -50, -28, 0, 0, 0, 34, 53, 54, 88, 88, 89, 91, 101, 117, 120, 120, 120, 122, 122, 126, 137, 137, 154, 154, 158, 163, 164, 164, 196, 228, 228, 238, 238, 248, 253, 254, 263, 263, 321, 321, 333, 333, 367, 371, 375, 383, 395, 395, 425, 425, 430, 430, 443, 450, 453, 474, 476, 476, 478, 503, 503, 520, 533, 534, 561, 579, 579, 774, 787, 800, 830, 870], "ζ = 1/3*": [84, 84, 91, 92, 93, 93, 96, 104, 105, 107, 108, 110, 110, 112, 112, 114, 118, 133, 140, 153, 158, 170, 170, 174, 175, 198, 199, 205, 205, 214, 222, 232, 236, 238, 243, 245, 251, 266, 266, 279, 291, 303, 314, 321, 324, 332, 342, 352, 356, 371, 375, 388, 389, 390, 391, 477, 477, 479, 481, 488, 499, 501, 507, 511, 511, 523, 528, 565, 566, 566, 774, 774, 808, 815, 828], "ζ = 1/2": [-80, 75, 83, 94, 95, 98, 98, 101, 101, 102, 102, 104, 105, 109, 111, 113, 116, 121, 138, 145, 150, 152, 157, 162, 165, 174, 183, 193, 197, 214, 219, 221, 234, 241, 251, 255, 257, 270, 277, 291, 294, 310, 313, 323, 326, 331, 332, 340, 341, 368, 369, 375, 386, 444, 457, 459, 464, 480, 481, 489, 495, 497, 498, 504, 518, 521, 534, 551, 560, 585, 761, 784, 802, 816, 843]}, "(0, 0, ζ)": {"ζ = 0": [-82, -74, -74, -50, -50, -28, 0, 0, 0, 54, 54, 88, 88, 91, 91, 101, 108, 117, 120, 120, 122, 122, 125, 137, 137, 151, 154, 154, 164, 164, 164, 196, 228, 228, 237, 238, 248, 254, 254, 263, 263, 321, 321, 333, 333, 369, 371, 371, 383, 395, 395, 425, 425, 430, 430, 430, 450, 459, 476, 476, 476, 478, 503, 503, 520, 520, 561, 561, 579, 579, 756, 787, 806, 838, 870], "ζ = 3/4*": [-98, -96, -96, -6, -6, 40, 40, 56, 67, 77, 77, 88, 88, 99, 100, 100, 107, 116, 116, 117, 124, 124, 127, 135, 135, 149, 149, 150, 150, 168, 168, 198, 201, 224, 224, 237, 238, 238, 285, 289, 289, 293, 293, 350, 350, 352, 368, 368, 394, 399, 399, 420, 420, 430, 432, 432, 447, 464, 475, 476, 476, 478, 503, 503, 520, 520, 561, 561, 579, 579, 757, 785, 808, 837, 870], "ζ = 3/2": [-107, -107, -107, 41, 41, 56, 56, 87, 87, 88, 98, 98, 102, 104, 108, 108, 109, 110, 111, 111, 124, 124, 129, 129, 136, 136, 138, 138, 148, 173, 177, 177, 204, 204, 206, 236, 253, 253, 264, 264, 310, 310, 316, 328, 338, 338, 384, 384, 392, 392, 400, 419, 419, 428, 433, 433, 445, 467, 475, 476, 476, 476, 503, 503, 520, 520, 561, 561, 578, 578, 757, 783, 809, 837, 870]}}, "density_of_states": {"bin_width_cm-1": 50, "percent_of_modes": [1, 9, 18, 10, 9, 7, 7, 6, 4, 10, 6, 4, 0, 0, 0, 3, 3, 1], "percent_imaginary": 1.5}, "mean_frequency_cm-1": null, "zero_point_energy_meV_per_atom": null, "vibrational_entropy_J_per_K_mol_atoms": null, "isochoric_heat_capacity_J_per_K_mol_atoms": null}, "ground_state": {"method": "r²SCAN", "program": "our DFT code", "energy_above_hull_meV_per_atom": 15, "magnetic_order": "none"}, "notes_on_the_results": {"notes": ["There are imaginary modes at 4 of the 4 wavevectors that were calculated. The lowest calculated mode is 107i cm⁻¹ at q = (0, 0, 3/2). It has 100% of its kinetic energy on O. O moves furthest. So the crystal would distort at 0 K, unless zero-point motion prevents it. Heat can make such a structure stable, which harmonic phonons can't show.", "The optical frequencies at Γ are without the shift of the longitudinal modes, which takes none above the highest.", "The sums over the modes don't count as values, since they need every mode to be real. With every imaginary mode, which is 1.5% of all, taken as a real one of the same size, the sums over the zone give a mean frequency of 308 cm⁻¹, a zero-point energy of 57.3 meV per atom, and at 298 K an entropy of 23.7 and a heat capacity of 20.2 J/(K·mol of atoms). The lowest gap in the spectrum runs from 585 to 756 cm⁻¹.", "The remaining notes are on the crystal's structure and ground state.", "Only estimates put some other structures of this formula higher, so one may still be lower. They rest partly on a stored DFT result in our DFT code's r²SCAN+rVV10, shifted by a fit to the scale of our DFT code's r²SCAN, and partly on a structure that a learned potential relaxed, and DFT didn't."]}, "run_times": {"this_property": ["Our DFT code, r²SCAN single point (25 atoms, 128 k-points): 27 s on 4 vCPUs (AMD EPYC).", "Our DFT code, r²SCAN single point, 82 runs: from 25 s (25 atoms, 128 k-points) to 1.7 min (50 atoms, 64 k-points) on 16 vCPUs (AMD EPYC), summing to 74 min.", "Our DFT code, r²SCAN DFPT permittivity and Born charges with their ground state (25 atoms, 50 k-points, further k-points of its own for the field's response): 32 s on 16 vCPUs (AMD EPYC).", "phonopy, phonon spectrum and thermal properties from given force constants (25 atoms): 6 s on 4 vCPUs (AMD EPYC).", "phonopy, phonon density of states from given force constants (25 atoms): 3 s on 4 vCPUs (AMD EPYC).", "phonopy, phonon dispersion from given force constants (25 atoms): 2 s on 4 vCPUs (AMD EPYC).", "Together these used 20 vCPU-hours."]}}